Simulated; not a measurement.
{"formula": "CaScO(AsO4)", "space_group": "C2/c", "property": "band gap", "method": {"name": "HSE06, without phonons or spin–orbit coupling, but for the values that name the coupling", "program": "dft"}, "structure": {"cell": {"a": 6.837, "b": 9.097, "c": 7.242, "beta": 112.54}, "sites": [["Ca", "4e", 0, 0.3233, 0.25], ["Sc", "4a", 0, 0, 0], ["As", "4e", 0, 0.6745, 0.25], ["O", "4e", 0, 0.0846, 0.25], ["O", "8f", 0.1122, 0.2187, 0.6254], ["O", "8f", 0.1711, 0.4393, 0.9204]], "relaxed_in": "r²SCAN", "starting_structure": "a calculated one from the Alexandria database"}, "values": {"band_gap_eV": 4.85, "gap_type": "direct", "valence_top_at": "Γ", "conduction_bottom_at": "Γ", "least_direct_gap_eV": 4.85, "band_gap_with_spin_orbit_eV": 4.85}, "ground_state": {"method": "r²SCAN", "program": "dft", "energy_above_hull_meV_per_atom": 24, "band_gap_eV": 3.68, "magnetic_order": "none"}, "notes_on_the_results": {"notes": ["Spin–orbit coupling doesn't change the gap in r²SCAN on this structure, and so is taken not to change HSE06's."], "on_the_method": {"known_error": "In our tests on crystals other than halides to which it gave 4 to 6 eV, HSE06 missed 14 measured band gaps by 0.4 eV on average, nearly always too narrow, and 28 edges of absorption by as much, either way."}}, "run_times": {"this_property": ["HSE06 single point with band energies (16 atoms, 24 k-points, bands at 3 k-points): 20 s on 16 vCPUs (AMD EPYC).", "r²SCAN+SOC single point with band energies (16 atoms, 48 k-points, with a search for the band edges over many further k-points): 11 s on 16 vCPUs (AMD EPYC).", "Together these used 8.3 vCPU-minutes.", "Of these, the runs added for a study of the band edges with spin–orbit coupling (methods run: r²SCAN+SOC) used 2.9 vCPU-minutes.", "A calculation may also rest on runs that weren't added for it."]}}